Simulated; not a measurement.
{"formula": "PdAu2Ga6", "space_group": "Immm", "property": "relaxed structure and formation energy", "method": {"name": "r²SCAN", "program": "our DFT code", "known_error": "On alloys and other crystals with few anions or none in our tests, it missed measured formation enthalpies by 0.05 eV per atom and volumes by 1.5% on average. Its competing phases and elements may have used one too. Put on one zero, their energies agreed within 0.13 meV per atom in nine of ten, but about one magnetic run in fifty ended in another state."}, "notes": ["A learned potential took the relaxation's first steps, and DFT finished it. No distortion of lower symmetry was looked for, except any that an order of spins or orbitals brings, so the crystal may be unstable against one.", "The values with spin–orbit coupling rest on a further run, with no atom moved. All the others leave it out. In our tests on six compounds, our DFT code and VASP differed by 0.01 eV per atom on average in the coupling's effect on the formation energy.", "The hull is built from a list of measured and predicted phases of these elements, in the same method. Most of those were relaxed by a learned potential and then loosely by DFT, which in a few left the potential's cell as it was.", "In our tests the cohesive energies of 22 transition metals missed by 0.4 eV per atom on average, and a compound carries its elements' errors in proportion.", "The states at the Fermi level are averaged over about 0.1 eV.", "A label such as Ga1 counts that element's sites, in the structure's order.", "The formation energy is relative to fcc Pd (ferromagnetic in r²SCAN, unlike the real metal; the moments lower that metal by about 10 meV per Pd atom), fcc Au and α-Ga.", "Our list of phases has no other structure of this formula, so none was compared."], "values": {"formation_energy_eV_per_atom": -0.305, "energy_above_hull_meV_per_atom": 0, "cohesive_energy_eV_per_atom": 3.41, "band_gap_eV": 0.0, "states_at_fermi_level_per_eV_per_atom": 0.36, "unenhanced_sommerfeld_coefficient_mJ_per_K2_per_mol_of_atoms": 0.84, "density_g_per_cm3": 9.23, "volume_Å3_per_atom": 18.37, "magnetic_order": "none", "formation_energy_with_spin_orbit_eV_per_atom": -0.323, "band_gap_with_spin_orbit_eV": 0.0, "states_at_fermi_level_with_spin_orbit_per_eV_per_atom": 0.36, "dimensions_of_bonding": 3, "is_polar": false, "nearest_neighbours_Å": {"Pd–Ga": 2.55, "Au–Ga": 2.64}, "neighbours": {"Pd": "8 Ga (4 at 2.55 and 4 at 2.57 Å) [cube]", "Au": "8 Ga (4 at 2.64 and 4 at 2.65 Å) [cube]", "Ga1": "2 Pd at 2.57 Å, 2 Au at 2.65 Å and 6 Ga (1 at 2.89, 4 at 2.98 and 1 at 3.17 Å)", "Ga2": "1 Pd at 2.55 Å, 3 Au (2 at 2.64 and 1 at 2.65 Å) and 6 Ga at 2.96 to 3.10 Å"}, "lowest_mixture_of_other_formulas": [{"formula": "AuGa2", "space_group": "Fm-3m", "share_of_atoms": 0.667, "formation_energy_eV_per_atom": -0.225, "structure_is_from": "the Materials Project"}, {"formula": "Pd3Ga7", "space_group": "Im-3m", "share_of_atoms": 0.222, "formation_energy_eV_per_atom": -0.418, "structure_is_from": "the Materials Project"}, {"formula": "Pd2Ga3", "space_group": "P-3m1", "share_of_atoms": 0.111, "formation_energy_eV_per_atom": -0.538, "structure_is_by_analogy": true}], "energy_above_that_mixture_meV_per_atom": -2}, "structure": {"cell": {"a": 4.261, "b": 6.058, "c": 12.808}, "sites": [["Pd", "2a", 0, 0, 0], ["Au", "4i", 0, 0, 0.3338], ["Ga", "4h", 0, 0.2615, 0.5], ["Ga", "8l", 0, 0.244, 0.1624]], "relaxed_in": "r²SCAN", "before_relaxation": {"source": "a guess, made by putting other elements into another crystal's structure, and relaxing or resizing it with learned potentials", "space_group": "Immm", "cell": {"a": 4.266, "b": 6.067, "c": 12.794}, "sites": [["Pd", "2a", 0, 0, 0], ["Au", "4i", 0, 0, 0.3339], ["Ga", "4h", 0, 0.2608, 0.5], ["Ga", "8l", 0, 0.2446, 0.1627]]}}, "notes_on_the_results": {"notes": ["The relaxed crystal is itself among the listed phases, one built by analogy with a form of PdAu₂Al₆.", "No lower state came from starting with parallel spins."]}, "run_times": {"relaxation_and_ground_state": ["The learned potential PET-MAD, first guess at the structure, which DFT may not use (9 atoms): 13 s on 4 vCPUs (AMD EPYC).", "Our DFT code, r²SCAN single point, 5 runs (9 atoms): from 11 s (72 k-points, spin-polarised) to 24 s (540 k-points) on 4 vCPUs (AMD EPYC), summing to 80 s.", "Our DFT code, r²SCAN relaxation, 2 runs (9 atoms): 11 s (240 k-points, 7 steps) and 15 s (540 k-points, 5 steps) on 16 vCPUs (AMD EPYC).", "Our DFT code, r²SCAN single point with band energies (9 atoms, 243 k-points, bands at 210 k-points): 12 s on 16 vCPUs (AMD EPYC).", "Our DFT code, r²SCAN single point with density of states (9 atoms, 135 k-points, 1,080-point k-mesh for the density of states): 10 s on 16 vCPUs (AMD EPYC).", "Our DFT code, r²SCAN+SOC single point with density of states (9 atoms, 135 k-points, 1,080-point k-mesh for the density of states): 16 s on 16 vCPUs (AMD EPYC).", "Together these used 23 vCPU-minutes."]}}